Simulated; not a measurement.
{"material": "monolayer ZrS₃ on Cu(100)", "family": "contacts to monolayer semiconductors", "design": {"channel": "ZrS3", "contact": "Cu", "face": "(100)"}, "system": "monolayer ZrS₃ on Cu(100)", "channel": "ZrS₃", "contact": "Cu", "contact_structure": "fcc", "contact_face": "(100)", "method": "One unstrained sheet on a slab of the contact, relaxed in r²SCAN+rVV10 by our DFT code, with 0.1 eV of Gaussian smearing, from a structure that the learned potential PET-MAD had chosen and relaxed. The free sheet's HSE06 band edges, with spin–orbit shifts from r²SCAN in VASP, are placed by the electrostatic potential at the sheet's innermost atoms. The values are the cells' weighted mean.", "check_against_measurements": {"summary": "Against published spectra of 18 monolayers on clean conductors (such as those of Bruix et al.), hole barriers were 0.20 eV off (root mean square, and 0.64 at worst), and the change from one channel to another 0.13 eV off, while three monolayer transistors' electron barriers (Xing et al. and Liu et al.) were 0.16 to 0.63 eV under the calculated ones. The change from one contact to another is much less sure: in those spectra it was 0.23 eV off, no better than predicting no change (0.20), and in devices, mostly of thicker flakes that were calculated as one sheet, it was 0.34 eV off against 0.42, a gain that rests on one laboratory's series, with only 5 of 14 large calculated changes measured at half their size or more. One more measured contact gave no result, as its relaxation didn't settle. A later comparison, with one spectrum each of MoSSe, WSSe, PtTe₂, phosphorene, arsenene and PbI₂ (such as that of Sakano et al.), was worse: their hole barriers were 0.38 eV off (0.73 for phosphorene), and a change of channel 0.41 eV, against 0.73 for predicting none. Beyond those, only the dichalcogenides of Mo and W, PtSe₂, InSe and GaSe were compared. The other properties, the metallic compounds and most of the other contacts weren't.", "properties": {"electron barrier": {"bar": "missed, with an error of 0.23 eV in a change of contact in spectra, against 0.20 for predicting no change, though it met the bar in devices and, over all the spectra, for a change of channel", "least_change_taken_as_resolved": "0.45 eV"}, "hole barrier": {"bar": "missed, with an error of 0.23 eV in a change of contact in spectra, against 0.20 for predicting no change, though it met the bar in devices and, over all the spectra, for a change of channel", "least_change_taken_as_resolved": "0.45 eV"}}, "failed": {"a barrier's change between two contacts, against spectra": "an error in a change of 0.23 eV, against a bar of 0.40 and 0.20 for predicting no change, though it beat that against devices"}}, "limits": "This is an ideal, clean and static contact to an undoped sheet, unlike a metal that is evaporated straight onto one. The free sheet's edges are moved rigidly, which leaves out the contact's screening of the gap and the mixing of their states. Barriers read from transistors can be far lower. Only pure Fe, Co and Ni have spin, and no charge density wave is looked for, though a contact's free top layer can relax into one. The sheet can shift one thin slab's work function by up to about 0.3 eV.", "caution": "Some of these results are doubtful; see the notes after them.", "definitions": "The electron barrier is the sheet's conduction edge less the Fermi level, and the hole barrier the Fermi level less its valence edge. The spacing is between the two facing planes of atoms. The work of separation parts the two without letting either relax.", "free_sheet": {"structure": "ZrSe₃ type", "lattice_A": [3.635, 5.155], "ionisation_energy_eV": 6.634, "electron_affinity_eV": 4.61}, "values": {"electron_barrier_eV": 0.333, "hole_barrier_eV": 1.69, "work_function_of_slab_underside_eV": 4.651, "vacuum_level_change_on_adding_sheet_eV": 0.34, "rigid_work_of_separation_J_per_m2": 2.197, "spacing_between_outer_planes_A": 2.136}, "cells": [{"contact_thickness": "5 planes", "contact_strains": [0.0236, -0.0377], "area_A2": 37.47, "weight": 0.5, "values": {"electron_barrier_eV": 0.338, "hole_barrier_eV": 1.686, "work_function_of_slab_underside_eV": 4.633, "vacuum_level_change_on_adding_sheet_eV": 0.363, "rigid_work_of_separation_J_per_m2": 2.229, "spacing_between_outer_planes_A": 2.135}, "largest_force_eV_per_A": 0.003, "structure_from_learned_potential": {"cell_A": [[0.0, 5.155, 0.0], [-7.269, 0.0, 0.0], [0.0, 0.0, 29.177]], "symbols": ["Zr", "Zr", "S", "S", "S", "S", "S", "S", "Zr", "Zr", "S", "S", "S", "S", "S", "S", "Cu", "Cu", "Cu", "Cu", "Cu", "Cu", "Cu", "Cu", "Cu", "Cu", "Cu", "Cu", "Cu", "Cu", "Cu", "Cu", "Cu", "Cu", "Cu", "Cu", "Cu", "Cu", "Cu", "Cu", "Cu", "Cu", "Cu", "Cu", "Cu", "Cu"], "positions_A": [[-4.842, 1.287, 20.607], [-3.022, 3.864, 17.776], [-4.84, 2.555, 16.376], [-3.029, 2.323, 22.172], [-4.84, 5.17, 16.378], [-3.028, 5.406, 22.173], [-4.843, 3.864, 19.638], [-3.008, 6.442, 18.753], [-1.206, 1.288, 20.618], [0.606, 3.864, 17.77], [-1.209, 2.552, 16.238], [0.614, 2.325, 22.171], [-1.21, 5.174, 16.241], [0.616, 5.409, 22.177], [-1.204, 3.864, 19.634], [0.594, 6.442, 18.75], [-4.845, 2.579, 14.142], [-2.426, 2.581, 14.189], [0.007, 2.582, 14.188], [-4.847, -0.006, 14.142], [-2.428, -0.002, 14.189], [0.004, 0.0, 14.19], [-6.058, 3.866, 12.387], [-3.635, 3.866, 12.387], [-1.212, 3.866, 12.387], [-6.058, 1.289, 12.387], [-3.635, 1.289, 12.387], [-1.212, 1.289, 12.387], [0.0, 0.0, 10.572], [-4.846, 0.0, 10.572], [-2.423, 0.0, 10.572], [0.0, 2.577, 10.572], [-4.846, 2.577, 10.572], [-2.423, 2.577, 10.572], [-1.212, 1.289, 8.753], [-6.058, 1.289, 8.753], [-3.635, 1.289, 8.753], [-1.212, 3.866, 8.753], [-6.058, 3.866, 8.753], [-3.635, 3.866, 8.753], [-2.423, 2.577, 7.0], [0.0, 2.577, 7.0], [-4.846, 2.577, 7.0], [-2.423, 0.0, 7.0], [0.0, 0.0, 7.0], [-4.846, 0.0, 7.0]]}, "structure_after_dft": {"cell_A": [[0.0, 5.155, 0.0], [-7.269, 0.0, 0.0], [0.0, 0.0, 29.177]], "symbols": ["Zr", "Zr", "S", "S", "S", "S", "S", "S", "Zr", "Zr", "S", "S", "S", "S", "S", "S", "Cu", "Cu", "Cu", "Cu", "Cu", "Cu", "Cu", "Cu", "Cu", "Cu", "Cu", "Cu", "Cu", "Cu", "Cu", "Cu", "Cu", "Cu", "Cu", "Cu", "Cu", "Cu", "Cu", "Cu", "Cu", "Cu", "Cu", "Cu", "Cu", "Cu"], "positions_A": [[-4.844, 1.288, 20.56], [-3.02, 3.865, 17.739], [-4.844, 2.563, 16.377], [-3.034, 2.324, 22.136], [-4.844, 5.167, 16.377], [-3.034, 5.406, 22.136], [-4.844, 3.865, 19.622], [-3.007, 6.442, 18.721], [-1.209, 1.288, 20.58], [0.602, 3.865, 17.739], [-1.21, 2.555, 16.246], [0.616, 2.325, 22.136], [-1.21, 5.175, 16.246], [0.616, 5.406, 22.137], [-1.209, 3.865, 19.628], [0.589, 6.442, 18.721], [-4.846, 2.574, 14.144], [-2.426, 2.579, 14.193], [0.004, 2.579, 14.192], [-4.846, 0.003, 14.144], [-2.426, -0.002, 14.193], [0.004, -0.002, 14.192], [-6.058, 3.866, 12.394], [-3.635, 3.866, 12.394], [-1.212, 3.866, 12.394], [-6.058, 1.289, 12.394], [-3.635, 1.289, 12.394], [-1.212, 1.289, 12.394], [0.0, 0.0, 10.58], [-4.846, 0.0, 10.58], [-2.423, 0.0, 10.58], [0.0, 2.577, 10.58], [-4.846, 2.577, 10.58], [-2.423, 2.577, 10.58], [-1.212, 1.289, 8.773], [-6.058, 1.289, 8.773], [-3.635, 1.289, 8.773], [-1.212, 3.866, 8.773], [-6.058, 3.866, 8.773], [-3.635, 3.866, 8.773], [-2.423, 2.577, 7.024], [0.0, 2.577, 7.024], [-4.846, 2.577, 7.024], [-2.423, 0.0, 7.024], [0.0, 0.0, 7.024], [-4.846, 0.0, 7.024]]}}, {"contact_thickness": "6 planes", "contact_strains": [0.0236, -0.0377], "area_A2": 37.47, "weight": 0.5, "values": {"electron_barrier_eV": 0.329, "hole_barrier_eV": 1.695, "work_function_of_slab_underside_eV": 4.669, "vacuum_level_change_on_adding_sheet_eV": 0.318, "rigid_work_of_separation_J_per_m2": 2.165, "spacing_between_outer_planes_A": 2.136}, "largest_force_eV_per_A": 0.004, "structure_from_learned_potential": {"cell_A": [[0.0, 5.155, 0.0], [-7.269, 0.0, 0.0], [0.0, 0.0, 30.993]], "symbols": ["Zr", "Zr", "S", "S", "S", "S", "S", "S", "Zr", "Zr", "S", "S", "S", "S", "S", "S", "Cu", "Cu", "Cu", "Cu", "Cu", "Cu", "Cu", "Cu", "Cu", "Cu", "Cu", "Cu", "Cu", "Cu", "Cu", "Cu", "Cu", "Cu", "Cu", "Cu", "Cu", "Cu", "Cu", "Cu", "Cu", "Cu", "Cu", "Cu", "Cu", "Cu", "Cu", "Cu", "Cu", "Cu", "Cu", "Cu"], "positions_A": [[-10.897, 3.861, 22.434], [-9.084, 6.441, 19.586], [-10.9, 5.128, 18.049], [-9.077, 4.891, 23.993], [-10.899, 7.747, 18.052], [-9.076, 7.975, 23.986], [-10.897, 6.44, 21.447], [-9.097, 9.019, 20.566], [-7.263, 3.861, 22.422], [-5.443, 6.441, 19.586], [-7.263, 5.135, 18.188], [-5.45, 4.891, 23.992], [-7.262, 7.748, 18.191], [-5.449, 7.975, 23.986], [-7.262, 6.44, 21.452], [-5.43, 9.019, 20.566], [-4.849, 2.574, 16.0], [-2.417, 2.575, 16.0], [0.001, 2.576, 15.954], [-4.849, 0.001, 16.001], [-2.417, 0.002, 16.0], [0.0, 0.006, 15.952], [-6.058, 3.866, 14.197], [-3.635, 3.866, 14.197], [-1.212, 3.866, 14.197], [-6.058, 1.289, 14.197], [-3.635, 1.289, 14.197], [-1.212, 1.289, 14.197], [0.0, 0.0, 12.382], [-4.846, 0.0, 12.382], [-2.423, 0.0, 12.382], [0.0, 2.577, 12.382], [-4.846, 2.577, 12.382], [-2.423, 2.577, 12.382], [-1.212, 1.289, 10.573], [-6.058, 1.289, 10.573], [-3.635, 1.289, 10.573], [-1.212, 3.866, 10.573], [-6.058, 3.866, 10.573], [-3.635, 3.866, 10.573], [-2.423, 2.577, 8.756], [0.0, 2.577, 8.756], [-4.846, 2.577, 8.756], [-2.423, 0.0, 8.756], [0.0, 0.0, 8.756], [-4.846, 0.0, 8.756], [-3.635, 3.866, 7.0], [-1.212, 3.866, 7.0], [-6.058, 3.866, 7.0], [-3.635, 1.289, 7.0], [-1.212, 1.289, 7.0], [-6.058, 1.289, 7.0]]}, "structure_after_dft": {"cell_A": [[0.0, 5.155, 0.0], [-7.269, 0.0, 0.0], [0.0, 0.0, 30.993]], "symbols": ["Zr", "Zr", "S", "S", "S", "S", "S", "S", "Zr", "Zr", "S", "S", "S", "S", "S", "S", "Cu", "Cu", "Cu", "Cu", "Cu", "Cu", "Cu", "Cu", "Cu", "Cu", "Cu", "Cu", "Cu", "Cu", "Cu", "Cu", "Cu", "Cu", "Cu", "Cu", "Cu", "Cu", "Cu", "Cu", "Cu", "Cu", "Cu", "Cu", "Cu", "Cu", "Cu", "Cu", "Cu", "Cu", "Cu", "Cu"], "positions_A": [[-10.9, 3.863, 22.39], [-9.088, 6.441, 19.55], [-10.901, 5.132, 18.06], [-9.076, 4.899, 23.948], [-10.901, 7.751, 18.06], [-9.076, 7.981, 23.947], [-10.9, 6.441, 21.437], [-9.101, 9.018, 20.531], [-7.266, 3.863, 22.371], [-5.443, 6.441, 19.55], [-7.266, 5.139, 18.183], [-5.455, 4.9, 23.948], [-7.266, 7.744, 18.183], [-5.455, 7.981, 23.947], [-7.266, 6.441, 21.433], [-5.431, 9.018, 20.532], [-4.85, 2.576, 16.004], [-2.419, 2.576, 16.003], [0.0, 2.58, 15.95], [-4.85, 0.001, 16.004], [-2.419, 0.001, 16.003], [0.0, -0.003, 15.95], [-6.058, 3.866, 14.199], [-3.635, 3.866, 14.199], [-1.212, 3.866, 14.199], [-6.058, 1.289, 14.199], [-3.635, 1.289, 14.199], [-1.212, 1.289, 14.199], [0.0, 0.0, 12.387], [-4.846, 0.0, 12.387], [-2.423, 0.0, 12.387], [0.0, 2.577, 12.387], [-4.846, 2.577, 12.387], [-2.423, 2.577, 12.387], [-1.212, 1.289, 10.587], [-6.058, 1.289, 10.587], [-3.635, 1.289, 10.587], [-1.212, 3.866, 10.587], [-6.058, 3.866, 10.587], [-3.635, 3.866, 10.587], [-2.423, 2.577, 8.78], [0.0, 2.577, 8.78], [-4.846, 2.577, 8.78], [-2.423, 0.0, 8.78], [0.0, 0.0, 8.78], [-4.846, 0.0, 8.78], [-3.635, 3.866, 7.027], [-1.212, 3.866, 7.027], [-6.058, 3.866, 7.027], [-3.635, 1.289, 7.027], [-1.212, 1.289, 7.027], [-6.058, 1.289, 7.027]]}}], "notes_on_the_results": {"notes": ["a bond in the sheet has changed by over 10%, so the barriers only say where the free sheet's edges would lie"]}, "run_times": ["starting structure from the learned potential PET-MAD, 2 runs (46 to 52 atoms): 52 to 54 s each on 16 vCPUs (AMD EPYC).", "r²SCAN+rVV10 relaxation in our DFT code, 2 runs (46 to 52 atoms): 159 to 197 s each on 16 vCPUs (AMD EPYC).", "r²SCAN+rVV10 single point in our DFT code, 2 runs (46 to 52 atoms): 97 to 165 s each on 16 vCPUs (AMD EPYC).", "r²SCAN+rVV10 single points on the whole and its two parts in our DFT code, 2 runs (46 to 52 atoms): 87 to 130 s each on 16 vCPUs (AMD EPYC, Intel Xeon)."]}